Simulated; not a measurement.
{"formula": "Hf2Rh3Pd3", "space_group": "Pmmm", "property": "relaxed structure and formation energy", "method": {"name": "r²SCAN", "program": "dft", "known_error": "On alloys and other crystals with few anions or none in our tests, it missed measured formation enthalpies by 0.05 eV per atom and volumes by 1.5% on average. Its competing phases and elements may have used any of our builds. Put on one zero, their energies agreed within 0.13 meV per atom in nine of ten, but about one magnetic run in fifty ended in another state."}, "notes": ["A learned potential took the relaxation's first steps, and DFT finished it. No distortion of lower symmetry was looked for, except any that an order of spins or orbitals brings, so the crystal may be unstable against one.", "The values with spin–orbit coupling rest on a further run, with no atom moved and the spins started along c. All the others leave it out.", "The hull is built from a list of measured and predicted phases of these elements, in the same method. Most of those were relaxed by a learned potential and then loosely by DFT, which in a few left the potential's cell as it was.", "In our tests the cohesive energies of 22 transition metals missed by 0.4 eV per atom on average, and a compound carries its elements' errors in proportion.", "The states at the Fermi level are averaged over about 0.1 eV.", "A label such as Rh1 counts that element's sites, in the structure's order.", "The formation energy is relative to hcp Hf, fcc Rh and fcc Pd (ferromagnetic in r²SCAN, unlike the real metal; the moments lower that metal by about 10 meV per Pd atom).", "Our list of phases has no other structure of this formula, so none was compared.", "The magnetic orders were compared without spin–orbit coupling, which is strong on Rh, and can change which is lowest."], "caution": "Some of these results are doubtful; see the notes after them.", "structure": {"cell": {"a": 3.948, "b": 4.009, "c": 7.779}, "sites": [["Hf", "2q", 0, 0, 0.2457], ["Rh", "1b", 0.5, 0, 0], ["Rh", "1d", 0.5, 0, 0.5], ["Rh", "1e", 0, 0.5, 0], ["Pd", "1g", 0, 0.5, 0.5], ["Pd", "2t", 0.5, 0.5, 0.2494]], "relaxed_in": "r²SCAN", "before_relaxation": {"source": "a calculated one from the Alexandria database", "space_group": "Pmmm", "cell": {"a": 3.976, "b": 4.03, "c": 7.849}, "sites": [["Hf", "2q", 0, 0, 0.2457], ["Rh", "1b", 0.5, 0, 0], ["Rh", "1d", 0.5, 0, 0.5], ["Rh", "1e", 0, 0.5, 0], ["Pd", "1g", 0, 0.5, 0.5], ["Pd", "2t", 0.5, 0.5, 0.2493]]}}, "values": {"formation_energy_eV_per_atom": -0.792, "energy_above_hull_meV_per_atom": 41, "cohesive_energy_eV_per_atom": 5.96, "band_gap_eV": 0.0, "states_at_fermi_level_per_eV_per_atom": 0.75, "unenhanced_sommerfeld_coefficient_mJ_per_K2_per_mol_of_atoms": 1.78, "density_g_per_cm3": 13.28, "volume_Å3_per_atom": 15.39, "magnetic_order": "ferromagnetic", "kind_of_order_is_decided_in_this_method": false, "net_moment_μB_per_formula_unit": 1.04, "formation_energy_with_spin_orbit_eV_per_atom": -0.792, "band_gap_with_spin_orbit_eV": 0.0, "states_at_fermi_level_with_spin_orbit_per_eV_per_atom": 0.77, "dimensions_of_bonding": 3, "is_polar": false, "nearest_neighbours_Å": {"Hf–Rh": 2.75, "Pd–Pd": 2.77, "Rh–Pd": 2.77}, "neighbours": {"Hf": "6 Rh (2 at 2.75, 2 at 2.77 and 2 at 2.79 Å) and 6 Pd (4 at 2.81 and 2 at 2.82 Å) [cuboctahedron]", "Rh1": "4 Hf at 2.75 Å, 4 Pd at 2.79 Å and 4 Rh at 2.81 Å [cuboctahedron]", "Rh2": "4 Hf at 2.79 Å and 8 Pd (4 at 2.80 and 4 at 2.81 Å) [cuboctahedron]", "Rh3": "4 Pd at 2.77 Å, 4 Hf at 2.77 Å and 4 Rh at 2.81 Å [cuboctahedron]", "Pd1": "4 Pd at 2.77 Å, 4 Rh at 2.81 Å and 4 Hf at 2.82 Å [cuboctahedron]", "Pd2": "6 Rh (2 at 2.77, 2 at 2.79 and 2 at 2.80 Å), 2 Pd at 2.77 Å and 4 Hf at 2.81 Å [cuboctahedron]"}, "shortest_distances_of_other_pairs_Å": {"Hf–Hf": 3.82}, "lowest_mixture_of_other_formulas": [{"formula": "Hf2RhPd5", "space_group": "Pbam", "share_of_atoms": 0.6, "formation_energy_eV_per_atom": -0.87, "structure_is_from": "Alexandria"}, {"formula": "HfRh3", "space_group": "Pm-3m", "share_of_atoms": 0.4, "formation_energy_eV_per_atom": -0.779, "structure_is_from": "the Materials Project"}], "energy_above_that_mixture_meV_per_atom": 41}, "notes_on_the_results": {"notes": ["The magnetic order is undecided, since the lowest states are too close to rank with confidence. DFT often gives a metal weak moments that the real one lacks, so this one's may not be real."]}, "run_times": {"relaxation_and_ground_state": ["The learned potential PET-MAD, first guess at the structure, which DFT may not use (8 atoms): 9 s on 4 vCPUs (Intel Xeon).", "r²SCAN single point, 24 runs (8 atoms): from 11 s (280 k-points, light settings) to 45 s (280 k-points, spin-polarised, light settings) on 4 vCPUs, summing to 10 min.", "r²SCAN single point, 8 runs (spin-polarised): from 18 s (8 atoms, 672 k-points) to 67 s (16 atoms, 336 k-points) on 16 vCPUs (AMD EPYC), summing to 4.8 min.", "r²SCAN relaxation, 5 runs: from 7 s (8 atoms, 294 k-points, 5 steps) to 81 s (16 atoms, 336 k-points, spin-polarised, 4 steps) on 16 vCPUs (AMD EPYC), summing to 3.5 min.", "r²SCAN single point, 8 runs (16 atoms, spin-polarised, light settings): from 46 s (150 k-points) to 90 s (160 k-points) on 16 vCPUs (AMD EPYC), summing to 9.0 min.", "r²SCAN single point with band energies (8 atoms, 672 k-points, bands at 296 k-points, spin-polarised): 41 s on 16 vCPUs (AMD EPYC).", "r²SCAN single point with density of states (8 atoms, 144 k-points, 1,152-point k-mesh for the density of states, spin-polarised): 22 s on 16 vCPUs (AMD EPYC).", "r²SCAN+SOC single point with density of states (8 atoms, 144 k-points, 1,152-point k-mesh for the density of states): 48 s on 16 vCPUs (AMD EPYC).", "Together these used 5.8 vCPU-hours."]}}